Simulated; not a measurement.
{"formula": "Sr4NiTaO8", "space_group": "Cmmm", "property": "refractive index and optical absorption", "method": {"name": "r²SCAN+U by independent particles, moved to HSE06's gap, without excitons, local fields, phonons or spin–orbit coupling", "program": "dft", "known_error": "We have no test on magnets, and in our tests on 54 other crystals with direct gaps over 1.2 eV, it missed the refractive index measured below the gap by 3% on average."}, "notes": ["HSE06 can hold up moments and open a false gap in a compound that is really a metal, as many with one d electron or a mixed valence are.", "The onsets share the error of HSE06's gap. In our tests on 44 magnetic insulators of 3d metals, HSE06 missed the measured gap, mostly an edge of absorption, by 0.7 eV on average, and was usually too wide.", "Coordinates of k are in the reciprocal axes of the conventional cell.", "The remaining notes are on the crystal's structure and ground state.", "In our tests on oxides, the gap in r²SCAN with a U missed measured ones by 0.5 eV on average, and was about as often too wide as too narrow.", "r²SCAN+U can choose the wrong magnetic order, or give one to a crystal that really has none."], "caution": "Some of these results are doubtful; see the notes after them.", "values": {"refractive_index_at_long_wavelengths": 2.09, "electronic_permittivity": 4.37, "refractive_index_at_589_nm": 2.3, "refractive_index_at_589_nm_by_polarisation": {"along a": 2.31, "along b": 2.28, "along c": 2.31}, "birefringence_at_long_wavelengths": 0.078, "birefringence_at_589_nm": 0.024, "abbe_number": null, "onset_of_direct_absorption_at_1_per_μm_eV": 2.26, "onset_above_band_gap_eV": 0.48, "onset_of_direct_absorption_at_10_per_μm_eV": 2.63, "direct_absorption_at_589_nm_per_μm": 0, "efficiency_of_an_ideal_solar_cell_0.5_μm_thick_by_direct_absorption_percent": 13.3}, "structure": {"cell": {"a": 5.574, "b": 12.463, "c": 5.556}, "sites": [["Sr", "4i", 0, 0.354, 0], ["Sr", "4j", 0, 0.1422, 0.5], ["Ni", "2a", 0, 0, 0], ["Ta", "2c", 0.5, 0, 0.5], ["O", "4i", 0, 0.1562, 0], ["O", "4j", 0, 0.3381, 0.5], ["O", "8o", 0.2524, 0, 0.2515]], "relaxed_in": "r²SCAN+U (U = 2.4 eV on Ni)", "starting_structure": "a calculated one, made by putting other elements into a structure from the Materials Project or the Crystallography Open Database and relaxing it with the learned potential PET-OMat"}, "ground_state": {"method": "r²SCAN+U", "program": "dft", "energy_above_hull_meV_per_atom": 0, "magnetic_order": "ferromagnetic", "kind_of_order_is_decided_in_this_method": false}, "notes_on_the_results": {"notes": ["Every transition is moved up by 1.41 eV, which makes the least direct gap 2.16 eV, as in HSE06. The band gap in HSE06 is 1.78 eV, and without phonons nothing is absorbed between the two.", "The transition across r²SCAN+U's least direct gap, at the zone-boundary point k = (0, 0, 0.5), is forbidden or nearly so: its Kane energy 2|p|²/m is under 0.01 eV. The first transition at that point whose mean Kane energy is 1 eV or more lies 2.30 eV higher.", "Some polarisation reaches 1 per μm at 2.24 eV, and at 2.89 eV all of them do, a spread of 0.65 eV. By axis, it is first reached at 2.24 eV along a, 2.89 eV along b and 2.24 eV along c.", "Up to 9 eV, the mean ε₂, smoothed by 0.1 eV, has peaks of 2.4 at 3.2 eV, 1.5 at 5.1 eV and 5.6 at 7.9 eV.", "The mean index rises by 0.1671 from 656 to 486 nm, for an Abbe number of 7.8, which doesn't count, since the crystal absorbs at or near those wavelengths.", "Sunlight (AM1.5G) offers 20.3 mA/cm² above the band gap of 1.78 eV, of which a film 500 nm thick on a mirror, with no reflection at its front, absorbs 9.9 by direct transitions. With only the radiative loss of a perfect absorber with that gap, a film's efficiency would be 13.3%. With so indirect a gap a real film also absorbs with a phonon's help, as silicon does, and could be far more efficient. That is as uncertain as the absorption near the edge.", "The shift exceeds the gap that it corrects, so the strength of the absorption near the edge is uncertain. Where that absorption is strong, the index is uncertain too, even at long wavelengths. In a magnet one shift for all transitions is crude, and those within an ion's own shell, which colour many such crystals, are missing.", "The remaining notes are on the crystal's structure and ground state.", "The magnetic order is undecided, since the lowest states are too close to rank with confidence."]}, "run_times": {"this_property": ["HSE06 single point with band energies (14 atoms, 36 k-points, bands at 5 k-points, spin-polarised): 29 s on 16 vCPUs (AMD EPYC).", "r²SCAN+U single point with independent-particle optics (14 atoms, 256 k-points, 132 bands, k·p interpolation between the k-points, spin-polarised): 54 s on 16 vCPUs (AMD EPYC).", "r²SCAN+U single point with independent-particle optics (14 atoms, 256 k-points, 1 k-point for the optics, 49 empty bands, spin-polarised): 38 s on 16 vCPUs (AMD EPYC).", "Together these used 32 vCPU-minutes."]}}